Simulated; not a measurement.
{"defect": "a vacancy of Ge", "place": "7.3 Å into the Si₀.₇₅Ge₀.₂₅ from interface 4, the lower (001) face of Si₀.₇₅Ge₀.₂₅ under SiO₂", "stack": "HfO₂/SiO₂ on Si₀.₇₅Ge₀.₂₅(001)", "series": ["the Ge vacancy in a stack of HfO₂/SiO₂ on Si₀.₇₅Ge₀.₂₅(001), by its depth at interface 4, the lower (001) face of Si₀.₇₅Ge₀.₂₅ under SiO₂"], "model": "The clean cell has 289 atoms and is 10.9 × 10.9 Å in the plane. It repeats 16 Å of Si₀.₇₅Ge₀.₂₅, 6 Å of amorphous SiO₂, 10 Å of amorphous HfO₂ and 6 Å of amorphous SiO₂, with no vacuum. The cell is a periodic stack of 16 Å of Si₀.₇₅Ge₀.₂₅(001), at Si's r²SCAN lattice in the plane, and 10 Å of amorphous HfO₂, of about 9.5 g/cm³, with 6 Å of amorphous SiO₂ between them on each side. The alloy is ordered, and its outermost plane on each face is all Si. The channel's two faces have 24 Si–O and 4 Si–H bonds, and 2 Si–Si between their own atoms. The film has just enough oxygen to close every shell. The learned potentials NEP89 and PET-MAD melted the film and cooled it over about 160 ps, with restraints that kept the faces' chosen bonds, the layers and a small dipole, and kept it from crystallising. It was chosen from several such quenches for a clean gap and a weak field in the channel, in r²SCAN, as HfO₂/SiO₂ on Si(001), whose elements were then changed. r²SCAN made and undid 12 defects in it, to let it settle, and relaxed its atoms and its period. A real interface has many local structures, and this is only one model.", "method": "Plane-wave PAW DFT in our DFT code, with waves that fade out about a cutoff of 510 eV and end at 561, the one k-point (¼, ¼, ¼) and 0.01 eV of Gaussian smearing. The meta-GGA r²SCAN and the screened hybrid HSE06 each relaxed all the atoms, at a fixed lattice. The learned potential PET-MAD, which knows no charge, relaxed 70 starts near this site and proposed 26 forms. Rough neutral single points, and then the relaxed states' orbitals, suggested which charges could be stable with the Fermi level between about -0.2 and 1.2 eV on HSE06's scale below. No charge past ±4 was tried, nor past ±2 in a cell that differs from the clean one only by an O atom or an added H. r²SCAN relaxed the likeliest forms, and some that were built by rule, with the charge +3, +2, +1, 0, −1, −2, −3 or −4. In each charge that it held, it also relaxed any new form among the lowest two that another learned potential found from those forms and 32 or more distortions. That search had two rounds, whose starts and forms are counted together, repeats included. The second had more and other distortions, and handed up to twice as many forms to r²SCAN. HSE06 relaxed the lowest of them and further starts, with the charge +2, +1, 0, −1 or −2. Each charge's lowest state was then solved again, in every functional, with a free spin and a search for lower electronic states. A charge counts only if it stays at the defect. Its periodic images are removed by this study's own solution of Komsa and Pasquarello's model, with a Gaussian charge and a fitted dipole between layers of calculated permittivity, lined up at the far atoms. As a check, HSE06 relaxed each state again in a cell of twice the area, without that search. A layer's band edges are calculated apart, in the same functional on a k-mesh, and lined up by the potential at its inner atoms. They are the bulk material's, and lack a thin layer's confinement, though a monolayer's are those of the lone sheet. A crystal's have r²SCAN's shift from spin–orbit coupling, which nothing else has, and a glass's lie in the tails of its bands. No energy has vibrations or temperature.", "known_errors": "Against 10 measured levels of dangling bonds at Si and SiC under SiO₂, HSE06 was 0.58 eV off on average (28% of the gap). That failed our check, as it did no better between like cases than predicting no change. On Si its +1/0 levels were on average 0.31 eV too low (28%), and its 0/−1 levels 0.13 eV too high (12%). On SiC those of a C adatom over a second-layer C, which may not be the measured centre, were 2.01 eV too high (62%). Against 46 measured levels of main-group defects in bulk crystals, placed in the middle of such stacks' channels, HSE06 gave a value for 43, and was 0.13 eV off on average (7% of the gap). That missed our marks, but beat predicting no change between like cases. Against 24 measured levels of transition metals placed likewise, HSE06 was 0.18 eV off on average (13% of the gap). That passed our check. Against 9 measured levels in insulators, which are less surely assigned, HSE06 gave a value for 7, and was 0.54 eV off on average (8% of the insulator's calculated gap), mostly too low. That missed our marks, but beat predicting no change between like cases. Against 36 measured valence offsets at insulators, HSE06 was 0.73 eV off on average (36% of their size), mostly too low. That missed our marks, but beat predicting no change between like cases. HSE06's isotropic hyperfine couplings were a median of 22% from 9 measured ones. That missed our marks, but beat predicting no change between like cases. This stack's HSE06 barrier for holes from amorphous HfO₂ into amorphous SiO₂, as a mean over its interfaces, is 0.54 eV (53%) under the median of 2 laboratories' measurements. A 4×4 k-mesh moved r²SCAN's formation energies of seven defects by up to 0.03 eV (about 1%) in a stack on Si that is 12 Å wide, and a Si vacancy's by 0.18 eV (about 5%) in one of 11 Å. The search for forms had one round unless the method says two, and it can miss a lower one, above all in a glass. After one round, a harder search put some charge over 0.1 eV lower in r²SCAN in 18 of 70 random defects, by 0.55 eV on average (19% of those formation energies) and up to 1.3. After two, a third round did so in 8 of 50 others, by 0.47 eV on average (23% of those formation energies) and up to 1.0. A state with fewer than two unpaired electrons had our DFT code's light search for lower electronic states, and its standard one lowered none of 180 such states. In 139 defects, VASP's r²SCAN levels on the same structures differed by 0.02 eV on average (0.8% of the first layer's HSE06 gap).", "notes": ["In r²SCAN charge +2 lies 0.12 eV lower, by its relaxation alone, once the defect has moved to a site nearby, which isn't counted here.", "In r²SCAN charge +1 lies 0.14 eV lower, by its relaxation alone, once the defect has moved to a site nearby, which isn't counted here.", "In HSE06's charge 0, −1 and −2 a neighbouring Si has moved into the vacant site and left its own, which makes another defect. So a level between such a charge and another joins two different defects.", "A cell of twice the area moves HSE06's energy of charge +1 by +0.20 eV, −1 by +0.25 eV and −2 by +0.22 eV, so the values aren't converged to better than that.", "At a level outside the gap of Si₀.₇₅Ge₀.₂₅, one of the two charges would in time give its carrier to those bands. It stays at the defect here, since this thin cell's gap is wider or its own atoms hold it."], "conventions": "Edges, levels and orbitals count from each functional's own valence edge of Si₀.₇₅Ge₀.₂₅, where that layer comes nearest to the defect. A formation energy has the Fermi level there, and exchanges atoms with Ge. A solid element has its r²SCAN structure, a dense k-mesh, and no spin unless it's Cr, Mn, Fe, Co or Ni. Atoms keep their numbers in the clean stack. The near atoms' places count from the defect's centre, with z across the layers. Each is at its periodic image nearest that, so a bond may cross the cell's edge. An IAO charge is an atom's charge in our DFT code's intrinsic atomic orbitals. A distortion includes any shift of whole layers against each other, which so small a cell can exaggerate.", "the_site_in_the_clean_stack_in_HSE06": {"atoms": [{"atom": "Ge43", "bonds_angstrom": ["Si 2.364", "Si 2.365", "Si 2.381", "Ge 2.414"], "bond_angles_degrees": [107.1, 108.4, 108.6, 108.9, 111.4, 112.3], "iao_charge": -0.07}], "distances_between_its_neighbours_angstrom": [3.8, 3.88, 3.89, 3.89, 3.92, 3.94]}, "band_edges_eV": {"HSE06": {"Si₀.₇₅Ge₀.₂₅": {"valence": 0.0, "conduction": 0.91}, "amorphous HfO₂": {"valence": -3.48, "conduction": 2.08}, "amorphous SiO₂": {"valence": -4.04, "conduction": 3.43}}, "HISS": {"Si₀.₇₅Ge₀.₂₅": {"valence": 0.0, "conduction": 1.17}, "amorphous HfO₂": {"valence": -3.91, "conduction": 2.45}, "amorphous SiO₂": {"valence": -4.58, "conduction": 3.96}}, "TASK": {"Si₀.₇₅Ge₀.₂₅": {"valence": 0.0, "conduction": 0.84}, "amorphous HfO₂": {"valence": -3.22, "conduction": 2.1}, "amorphous SiO₂": {"valence": -3.83, "conduction": 4.66}}, "r²SCAN": {"Si₀.₇₅Ge₀.₂₅": {"valence": 0.0, "conduction": 0.57}, "amorphous HfO₂": {"valence": -2.97, "conduction": 1.48}, "amorphous SiO₂": {"valence": -3.44, "conduction": 2.92}}, "G₀W₀ from HSE06, in the bulk crystal, on HSE06's scale, with no like correction to the defect's levels": {"known_error": "G₀W₀'s edges aren't shown to be better than the hybrids'. It has no vertex terms or vibrations, its gap of Si is 1.41 eV, or 26% over the 1.12 measured at room temperature, and a start from r²SCAN made seven crystals' gaps 6 to 15% narrower.", "Si₀.₇₅Ge₀.₂₅": {"valence": -0.55, "conduction": 0.63}}}, "lowest held charges as the Fermi level rises through the gap of Si₀.₇₅Ge₀.₂₅": {"HSE06": ["0", "−1", "−2"], "HISS": ["+1", "0", "−1", "−2"], "TASK": ["0", "−1", "−2"], "r²SCAN": ["0", "−1", "−2"]}, "charge_transition_levels": [{"charges": "+2/+1", "eV": {"HSE06": -0.34, "HISS": -0.27, "TASK": -0.58, "r²SCAN": -0.44}, "against Si₀.₇₅Ge₀.₂₅": {"under the valence edge": ["HSE06", "HISS", "TASK", "r²SCAN"]}, "in_HSE06": {"both_charges_can_be_the_lowest": true, "from the edges of Si₀.₇₅Ge₀.₂₅, eV": {"over_valence": -0.34, "under_conduction": 1.25}, "from the edges of amorphous HfO₂, eV": {"over_valence": 3.13, "under_conduction": 2.42}, "from the edges of amorphous SiO₂, eV": {"over_valence": 3.7, "under_conduction": 3.77}, "at the fixed atoms of charge +2": {"vertical_level_eV": -0.16, "relaxation_energy_eV": 0.18}, "eV in a cell of twice the area": -0.26}}, {"charges": "+1/0", "eV": {"HSE06": -0.04, "HISS": 0.21, "TASK": -0.26, "r²SCAN": -0.17}, "against Si₀.₇₅Ge₀.₂₅": {"under the valence edge": ["HSE06", "TASK", "r²SCAN"], "in the gap": ["HISS"]}, "in_HSE06": {"both_charges_can_be_the_lowest": true, "note": "The two charges differ in their bonds, so the distortion and any relaxation energy include that rebonding, which may have a barrier.", "from the edges of Si₀.₇₅Ge₀.₂₅, eV": {"over_valence": -0.04, "under_conduction": 0.95}, "from the edges of amorphous HfO₂, eV": {"over_valence": 3.44, "under_conduction": 2.12}, "from the edges of amorphous SiO₂, eV": {"over_valence": 4.01, "under_conduction": 3.47}, "at the fixed atoms of charge +1": {"vertical_level_eV": 0.33, "relaxation_energy_eV": 0.37}, "at the fixed atoms of charge 0": {"vertical_level_eV": -0.23}, "eV in a cell of twice the area": -0.21}}, {"charges": "0/−1", "eV": {"HSE06": 0.28, "HISS": 0.41, "TASK": 0.16, "r²SCAN": 0.12}, "against Si₀.₇₅Ge₀.₂₅": {"in the gap": ["HSE06", "HISS", "TASK", "r²SCAN"]}, "in_HSE06": {"both_charges_can_be_the_lowest": true, "from the edges of Si₀.₇₅Ge₀.₂₅, eV": {"over_valence": 0.28, "under_conduction": 0.63}, "from the edges of amorphous HfO₂, eV": {"over_valence": 3.76, "under_conduction": 1.8}, "from the edges of amorphous SiO₂, eV": {"over_valence": 4.32, "under_conduction": 3.15}, "at the fixed atoms of charge 0": {"vertical_level_eV": 0.43, "relaxation_energy_eV": 0.15}, "at the fixed atoms of charge −1": {"vertical_level_eV": 0.17, "relaxation_energy_eV": 0.11}, "eV in a cell of twice the area": 0.5}}, {"charges": "−1/−2", "eV": {"HSE06": 0.59, "HISS": 0.91, "TASK": 0.52, "r²SCAN": 0.37}, "against Si₀.₇₅Ge₀.₂₅": {"in the gap": ["HSE06", "HISS", "TASK", "r²SCAN"]}, "in_HSE06": {"both_charges_can_be_the_lowest": true, "mass_weighted_distortion_angstrom_root_u": 3.2, "note": "The two charges differ in their bonds, so the distortion and any relaxation energy include that rebonding, which may have a barrier.", "from the edges of Si₀.₇₅Ge₀.₂₅, eV": {"over_valence": 0.59, "under_conduction": 0.32}, "from the edges of amorphous HfO₂, eV": {"over_valence": 4.06, "under_conduction": 1.49}, "from the edges of amorphous SiO₂, eV": {"over_valence": 4.63, "under_conduction": 2.84}, "at the fixed atoms of charge −2": {"vertical_level_eV": 0.43, "relaxation_energy_eV": 0.16}, "eV in a cell of twice the area": 0.56}}], "U = E(q+1) + E(q−1) − 2E(q), in eV, by q": {"+1": {"HSE06": 0.3, "HISS": 0.48, "TASK": 0.32, "r²SCAN": 0.27}, "0": {"HSE06": 0.32, "HISS": 0.2, "TASK": 0.42, "r²SCAN": 0.3}, "−1": {"HSE06": 0.31, "HISS": 0.5, "TASK": 0.36, "r²SCAN": 0.25}}, "charge_states": [{"charge": "+2", "formation_energy_eV": {"HSE06": 3.79, "HISS": 4.16, "r²SCAN": 3.85}, "in_HSE06": {"net_spin_moment_mu_B": 0, "atoms": [{"atom": "Si40", "bonds_angstrom": {"Si25": 2.343, "Ge46": 2.429, "Ge32": 2.47}, "bond_angles_degrees": [101.4, 101.8, 107.7], "iao_charge": 0.03, "iao_charge_in_the_clean_stack": 0.07}, {"atom": "Si35", "bonds_angstrom": {"Si27": 2.323, "Si28": 2.341, "Ge44": 2.381}, "bond_angles_degrees": [107.8, 110.3, 112.7], "iao_charge": 0.06, "iao_charge_in_the_clean_stack": 0.04}, {"atom": "Si56", "bonds_angstrom": {"Si59": 2.315, "Si48": 2.32, "Si64": 2.329}, "bond_angles_degrees": [116.1, 116.4, 117.6], "iao_charge": 0.2, "iao_charge_in_the_clean_stack": 0.03}, {"atom": "Ge51", "bonds_angstrom": {"Si42": 2.441, "Si57": 2.454, "Ge60": 2.558}, "bond_angles_degrees": [97.5, 98.9, 105.2], "iao_charge": -0.09, "iao_charge_in_the_clean_stack": -0.05}], "distances_across_the_defect_angstrom": {"Si40–Ge51": 3.0, "Si35–Ge51": 3.47, "Si40–Si35": 3.55, "Si56–Ge51": 3.87, "Si40–Si56": 4.02, "Si35–Si56": 4.26}, "largest_move_of_a_host_atom_angstrom": {"within 5 Å": 0.53, "beyond": 0.16}, "localised_orbitals": [{"eV": -0.12, "spin": "both", "filling": 0.0, "share_on_the_near_atoms": 0.61, "largest_shares": {"Si56": 0.33, "Ge51": 0.06}}, {"eV": 0.18, "spin": "both", "filling": 0.0, "share_on_the_near_atoms": 0.62, "largest_shares": {"Si35": 0.19, "Ge51": 0.12, "Si56": 0.06, "Si57": 0.05}}, {"eV": 0.4, "spin": "both", "filling": 0.0, "share_on_the_near_atoms": 0.61, "largest_shares": {"Si40": 0.2, "Si35": 0.11, "Ge51": 0.06, "Ge60": 0.06}}], "included_correction_for_periodic_images_eV": -0.34, "near_atoms_angstrom": {"Ge51": [1.06, 1.25, 0.98], "Si40": [-1.03, 1.31, -1.16], "Si35": [1.43, -1.24, -1.41], "Si56": [-1.54, -1.55, 1.62], "Ge32": [-2.49, 0.01, -2.68], "Ge60": [2.6, 0.02, 2.61], "Si27": [0.03, -2.59, -2.68], "Si57": [-0.1, 2.65, 2.63], "Si25": [0.14, 2.67, -2.66], "Ge46": [-2.66, 2.7, -0.01], "Ge44": [2.71, -2.66, 0.02], "Si48": [-2.68, -2.71, -0.03], "Si42": [2.71, 2.72, -0.05], "Si59": [0.06, -2.74, 2.79], "Si64": [-2.77, 0.05, 2.8], "Si28": [2.76, 0.08, -2.81], "Si49": [1.35, -4.08, 1.36]}}, "change of HSE06's formation energy in a cell of twice the area, eV": 0.12}, {"charge": "+1", "formation_energy_eV": {"HSE06": 3.44, "HISS": 3.89, "r²SCAN": 3.41}, "in_HSE06": {"net_spin_moment_mu_B": 1, "atoms": [{"atom": "Si40", "bonds_angstrom": {"Si25": 2.34, "Ge46": 2.431, "Ge32": 2.463}, "bond_angles_degrees": [101.3, 102.5, 107.9], "iao_charge": 0.06, "iao_charge_in_the_clean_stack": 0.07}, {"atom": "Si35", "bonds_angstrom": {"Si27": 2.347, "Si28": 2.348, "Ge44": 2.394}, "bond_angles_degrees": [105.2, 108.2, 111.8], "iao_charge": 0.06, "iao_charge_in_the_clean_stack": 0.04}, {"atom": "Si56", "bonds_angstrom": {"Si48": 2.328, "Si59": 2.34, "Si64": 2.344}, "bond_angles_degrees": [109.7, 110.7, 111.0], "iao_charge": -0.05, "iao_charge_in_the_clean_stack": 0.03}, {"atom": "Ge51", "bonds_angstrom": {"Si42": 2.44, "Si57": 2.487, "Ge60": 2.573}, "bond_angles_degrees": [95.7, 99.1, 103.5], "iao_charge": -0.08, "iao_charge_in_the_clean_stack": -0.05}], "distances_across_the_defect_angstrom": {"Si40–Ge51": 2.98, "Si35–Ge51": 3.29, "Si40–Si35": 3.49, "Si56–Ge51": 3.6, "Si40–Si56": 3.75, "Si35–Si56": 3.94}, "largest_move_of_a_host_atom_angstrom": {"within 5 Å": 0.58, "beyond": 0.17}, "hirshfeld_spins": {"Si56": 0.46}, "hyperfine_couplings_MHz": [{"atom": "Si56", "isotope": "Si-29", "isotropic": -284.6, "principal_values": [-401.8, -226.0, -225.9]}, {"atom": "Si42", "isotope": "Si-29", "isotropic": -57.5, "principal_values": [-68.4, -52.3, -51.7]}, {"atom": "Ge51", "isotope": "Ge-73", "isotropic": -48.9, "principal_values": [-52.1, -48.2, -46.5]}, {"atom": "Si48", "isotope": "Si-29", "isotropic": -6.2, "principal_values": [-10.2, -5.5, -2.7]}], "localised_orbitals": [{"eV": -0.59, "spin": "up", "filling": 1.0, "share_on_the_near_atoms": 0.49, "largest_shares": {"Si56": 0.23, "Ge51": 0.04, "Si42": 0.04}}, {"eV": 0.34, "spin": "down", "filling": 0.0, "share_on_the_near_atoms": 0.62, "largest_shares": {"Ge51": 0.16, "Si35": 0.13, "Si57": 0.06, "Si56": 0.05}}, {"eV": 0.36, "spin": "up", "filling": 0.0, "share_on_the_near_atoms": 0.62, "largest_shares": {"Si35": 0.2, "Ge51": 0.14, "Si57": 0.07, "Si40": 0.04}}, {"eV": 0.5, "spin": "down", "filling": 0.0, "share_on_the_near_atoms": 0.61, "largest_shares": {"Si35": 0.15, "Si40": 0.13, "Si56": 0.06, "Ge51": 0.04}}], "included_correction_for_periodic_images_eV": -0.09, "near_atoms_angstrom": {"Ge51": [1.09, 1.21, 0.92], "Si40": [-1.04, 1.31, -1.17], "Si35": [1.41, -1.17, -1.34], "Si56": [-1.38, -1.37, 1.44], "Ge32": [-2.49, 0.02, -2.67], "Si27": [0.03, -2.56, -2.64], "Ge60": [2.6, 0.0, 2.61], "Si57": [-0.09, 2.61, 2.6], "Si25": [0.13, 2.68, -2.66], "Ge44": [2.7, -2.65, 0.02], "Si48": [-2.66, -2.69, 0.02], "Ge46": [-2.66, 2.69, 0.0], "Si42": [2.73, 2.73, -0.05], "Si59": [-0.01, -2.73, 2.76], "Si64": [-2.75, -0.01, 2.76], "Si28": [2.76, 0.09, -2.79], "Si49": [1.34, -4.06, 1.38]}}, "change of HSE06's formation energy in a cell of twice the area, eV": 0.2}, {"charge": "0", "formation_energy_eV": {"HSE06": 3.41, "HISS": 4.11, "r²SCAN": 3.24}, "in_HSE06": {"net_spin_moment_mu_B": 0, "atoms": [{"atom": "Si40", "bonds_angstrom": {"Si35": 2.414, "Ge51": 2.501, "Si56": 2.552}, "bond_angles_degrees": [90.1, 95.9, 96.1], "iao_charge": 0.05, "iao_charge_in_the_clean_stack": 0.07}, {"atom": "Si35", "bonds_angstrom": {"Si27": 2.321, "Si28": 2.337, "Si40": 2.414, "Ge44": 2.423}, "bond_angles_degrees": [104.8, 105.7, 106.3, 106.4, 110.5, 123.0], "iao_charge": 0.03, "iao_charge_in_the_clean_stack": 0.04}, {"atom": "Si56", "bonds_angstrom": {"Si48": 2.351, "Si64": 2.376, "Si59": 2.424, "Si40": 2.552}, "bond_angles_degrees": [102.1, 102.7, 106.4, 108.3, 112.2, 124.0], "iao_charge": -0.03, "iao_charge_in_the_clean_stack": 0.03}, {"atom": "Ge51", "bonds_angstrom": {"Si42": 2.391, "Si57": 2.394, "Ge60": 2.481, "Si40": 2.501}, "bond_angles_degrees": [102.2, 102.8, 107.0, 108.6, 110.0, 125.2], "iao_charge": -0.1, "iao_charge_in_the_clean_stack": -0.05}, {"atom": "Si25", "bonds_angstrom": {"Si33": 2.348, "Si22": 2.405, "Si19": 2.406}, "bond_angles_degrees": [96.3, 99.5, 108.9], "iao_charge": -0.07, "iao_charge_in_the_clean_stack": 0.0}, {"atom": "Ge32", "bonds_angstrom": {"Si39": 2.397, "Si24": 2.471, "Ge23": 2.516}, "bond_angles_degrees": [99.4, 101.3, 107.9], "iao_charge": -0.17, "iao_charge_in_the_clean_stack": -0.07}, {"atom": "Ge46", "bonds_angstrom": {"Si55": 2.365, "Si54": 2.373, "Si37": 2.375}, "bond_angles_degrees": [112.7, 112.8, 113.2], "iao_charge": 0.05, "iao_charge_in_the_clean_stack": -0.09}], "distances_across_the_defect_angstrom": {"Si40–Si35": 2.41, "Si40–Ge51": 2.5, "Si40–Si56": 2.55, "Si56–Ge51": 3.58, "Si35–Ge51": 3.66, "Si35–Si56": 3.69}, "new_bonds_angstrom": {"Si35–Si40": 2.41, "Si40–Ge51": 2.5, "Si40–Si56": 2.55}, "broken_bonds_angstrom": {"Si25–Si40": 2.7, "Ge32–Si40": 2.86, "Si40–Ge46": 3.53}, "largest_move_of_a_host_atom_angstrom": {"within 5 Å": 1.61, "beyond": 0.29}, "localised_orbitals": [{"eV": 0.47, "spin": "both", "filling": 0.0, "share_on_the_near_atoms": 0.47, "largest_shares": {"Ge46": 0.28}}, {"eV": 1.11, "spin": "both", "filling": 0.0, "share_on_the_near_atoms": 0.57, "largest_shares": {"Si40": 0.16, "Si25": 0.08, "Si56": 0.07, "Ge32": 0.06}}], "included_correction_for_periodic_images_eV": -0.01, "near_atoms_angstrom": {"Si40": [-0.32, 0.42, -0.6], "Si56": [-1.33, -1.13, 1.15], "Ge51": [1.21, 1.39, 1.13], "Si35": [1.27, -1.18, -1.47], "Si25": [0.07, 2.44, -2.36], "Ge32": [-2.44, 0.03, -2.48], "Si59": [-0.03, -2.56, 2.61], "Ge44": [2.63, -2.59, -0.04], "Ge60": [2.66, 0.07, 2.65], "Si48": [-2.67, -2.66, -0.02], "Si57": [-0.04, 2.73, 2.67], "Si64": [-2.71, 0.04, 2.7], "Si27": [0.02, -2.66, -2.75], "Si42": [2.77, 2.79, -0.01], "Si28": [2.75, 0.02, -2.82], "Ge46": [-2.83, 2.82, 0.04], "Si49": [1.32, -4.0, 1.34], "Si39": [-4.05, -1.35, -1.37], "Si54": [-1.32, 4.13, 1.32], "Si19": [1.32, 1.36, -4.12], "Si33": [1.41, 4.09, -1.38], "Si55": [-4.12, 1.35, 1.37], "Si24": [-1.27, -1.35, -4.16], "Si22": [-1.27, 3.82, -3.8], "Ge23": [-3.91, 1.38, -4.01], "Si37": [-4.13, 4.12, -1.46]}}, "change of HSE06's formation energy in a cell of twice the area, eV": 0.03, "higher_forms_without_the_electronic_search": {"HSE06": [{"eV_higher": 0.06, "net_spin_moment_mu_B": 0}], "r²SCAN": [{"eV_higher": 0.13, "net_spin_moment_mu_B": 0}, {"eV_higher": 0.18, "net_spin_moment_mu_B": 0, "new_bonds_angstrom": {"Si35–Ge51": 2.64, "Si40–Ge51": 2.59, "Ge51–Si56": 2.63}, "broken_bonds_angstrom": {"Si42–Ge51": 2.9, "Ge51–Si57": 2.79, "Ge51–Ge60": 2.97}}]}}, {"charge": "−1", "formation_energy_eV": {"HSE06": 3.69, "HISS": 4.52, "r²SCAN": 3.36}, "in_HSE06": {"net_spin_moment_mu_B": 1, "atoms": [{"atom": "Si40", "bonds_angstrom": {"Si35": 2.412, "Ge51": 2.534, "Si56": 2.582}, "bond_angles_degrees": [87.7, 94.4, 94.8], "iao_charge": 0.09, "iao_charge_in_the_clean_stack": 0.07}, {"atom": "Si35", "bonds_angstrom": {"Si27": 2.324, "Si28": 2.34, "Si40": 2.412, "Ge44": 2.426}, "bond_angles_degrees": [103.6, 105.1, 105.9, 106.8, 110.4, 124.6], "iao_charge": 0.02, "iao_charge_in_the_clean_stack": 0.04}, {"atom": "Si56", "bonds_angstrom": {"Si48": 2.352, "Si64": 2.38, "Si59": 2.424, "Si40": 2.582}, "bond_angles_degrees": [102.0, 102.2, 105.6, 108.2, 112.2, 125.4], "iao_charge": -0.05, "iao_charge_in_the_clean_stack": 0.03}, {"atom": "Ge51", "bonds_angstrom": {"Si42": 2.395, "Si57": 2.399, "Ge60": 2.488, "Si40": 2.534}, "bond_angles_degrees": [101.4, 101.8, 107.1, 108.0, 110.6, 126.6], "iao_charge": -0.12, "iao_charge_in_the_clean_stack": -0.05}, {"atom": "Ge46", "bonds_angstrom": {"Si55": 2.377, "Si54": 2.382, "Si37": 2.397}, "bond_angles_degrees": [107.5, 107.6, 108.7], "iao_charge": -0.12, "iao_charge_in_the_clean_stack": -0.09}, {"atom": "Si25", "bonds_angstrom": {"Si33": 2.358, "Si19": 2.396, "Si22": 2.399}, "bond_angles_degrees": [97.2, 98.8, 109.1], "iao_charge": -0.06, "iao_charge_in_the_clean_stack": 0.0}, {"atom": "Ge32", "bonds_angstrom": {"Si39": 2.407, "Si24": 2.45, "Ge23": 2.513}, "bond_angles_degrees": [100.0, 100.5, 109.0], "iao_charge": -0.16, "iao_charge_in_the_clean_stack": -0.07}], "distances_across_the_defect_angstrom": {"Si40–Si35": 2.41, "Si40–Ge51": 2.53, "Si40–Si56": 2.58, "Si56–Ge51": 3.54, "Si35–Ge51": 3.63, "Si35–Si56": 3.68}, "new_bonds_angstrom": {"Si35–Si40": 2.41, "Si40–Ge51": 2.53, "Si40–Si56": 2.58}, "broken_bonds_angstrom": {"Si25–Si40": 2.64, "Ge32–Si40": 2.76, "Si40–Ge46": 3.3}, "largest_move_of_a_host_atom_angstrom": {"within 5 Å": 1.52, "beyond": 0.3}, "hirshfeld_spins": {"Ge46": 0.36}, "hyperfine_couplings_MHz": [{"atom": "Ge46", "isotope": "Ge-73", "isotropic": -119.9, "principal_values": [-160.1, -99.9, -99.8]}, {"atom": "Si25", "isotope": "Si-29", "isotropic": -56.6, "principal_values": [-64.2, -53.7, -52.0]}, {"atom": "Si35", "isotope": "Si-29", "isotropic": -24.8, "principal_values": [-37.4, -18.6, -18.5]}, {"atom": "Si40", "isotope": "Si-29", "isotropic": 17.3, "principal_values": [15.9, 16.8, 19.3]}], "localised_orbitals": [{"eV": -0.03, "spin": "up", "filling": 1.0, "share_on_the_near_atoms": 0.53, "largest_shares": {"Ge32": 0.12, "Si25": 0.1, "Ge51": 0.07, "Si56": 0.07}}, {"eV": 0.04, "spin": "down", "filling": 1.0, "share_on_the_near_atoms": 0.55, "largest_shares": {"Ge32": 0.14, "Si25": 0.1, "Ge51": 0.08, "Si56": 0.07}}, {"eV": 0.88, "spin": "down", "filling": 0.0, "share_on_the_near_atoms": 0.5, "largest_shares": {"Ge46": 0.25, "Si25": 0.05, "Si40": 0.04, "Ge32": 0.04}}, {"eV": 1.36, "spin": "up", "filling": 0.0, "share_on_the_near_atoms": 0.55, "largest_shares": {"Si40": 0.15, "Si56": 0.08, "Si25": 0.07, "Ge32": 0.05}}, {"eV": 1.44, "spin": "down", "filling": 0.0, "share_on_the_near_atoms": 0.53, "largest_shares": {"Si40": 0.13, "Ge46": 0.07, "Si56": 0.06, "Si25": 0.05}}], "included_correction_for_periodic_images_eV": -0.07, "near_atoms_angstrom": {"Si40": [-0.37, 0.44, -0.67], "Si56": [-1.34, -1.11, 1.14], "Ge51": [1.17, 1.38, 1.11], "Si35": [1.24, -1.16, -1.48], "Si25": [0.08, 2.41, -2.39], "Ge32": [-2.39, -0.01, -2.5], "Si59": [-0.05, -2.55, 2.6], "Ge44": [2.61, -2.57, -0.06], "Ge60": [2.64, 0.08, 2.63], "Si48": [-2.68, -2.67, -0.02], "Ge46": [-2.69, 2.7, -0.04], "Si57": [-0.06, 2.74, 2.65], "Si64": [-2.73, 0.05, 2.68], "Si27": [0.04, -2.69, -2.76], "Si42": [2.76, 2.78, 0.0], "Si28": [2.76, 0.01, -2.82], "Si49": [1.31, -4.0, 1.33], "Si39": [-4.04, -1.35, -1.36], "Si33": [1.4, 4.08, -1.38], "Si54": [-1.37, 4.13, 1.32], "Si19": [1.34, 1.35, -4.13], "Si55": [-4.11, 1.4, 1.36], "Si24": [-1.25, -1.39, -4.17], "Si22": [-1.27, 3.8, -3.8], "Ge23": [-3.89, 1.36, -3.98], "Si37": [-4.1, 4.09, -1.4]}}, "change of HSE06's formation energy in a cell of twice the area, eV": 0.25, "higher_forms_without_the_electronic_search": {"HSE06": [{"eV_higher": 0.11, "net_spin_moment_mu_B": 1}], "r²SCAN": [{"eV_higher": 0.1, "net_spin_moment_mu_B": 1}, {"eV_higher": 0.2, "net_spin_moment_mu_B": 1, "new_bonds_angstrom": {"Si35–Si40": 2.45, "Si35–Ge51": 2.59, "Si35–Si56": 2.54}, "broken_bonds_angstrom": {"Si28–Si35": 2.93, "Si35–Ge44": 3.12}}]}}, {"charge": "−2", "formation_energy_eV": {"HSE06": 4.27, "HISS": 5.43, "r²SCAN": 3.74}, "in_HSE06": {"net_spin_moment_mu_B": 0, "atoms": [{"atom": "Si40", "bonds_angstrom": {"Si35": 2.496, "Si25": 2.558, "Ge51": 2.59, "Ge32": 2.656}, "bond_angles_degrees": [82.9, 88.2, 96.4, 96.7, 96.7, 175.1], "iao_charge": 0.15, "iao_charge_in_the_clean_stack": 0.07}, {"atom": "Si35", "bonds_angstrom": {"Si27": 2.33, "Si28": 2.349, "Ge44": 2.467, "Si40": 2.496}, "bond_angles_degrees": [100.3, 101.9, 107.1, 108.2, 108.8, 129.3], "iao_charge": -0.02, "iao_charge_in_the_clean_stack": 0.04}, {"atom": "Si56", "bonds_angstrom": {"Si48": 2.359, "Si64": 2.38, "Si59": 2.421}, "bond_angles_degrees": [100.6, 102.0, 107.3], "iao_charge": -0.11, "iao_charge_in_the_clean_stack": 0.03}, {"atom": "Ge51", "bonds_angstrom": {"Si57": 2.404, "Si42": 2.408, "Ge60": 2.496, "Si40": 2.59}, "bond_angles_degrees": [99.4, 101.0, 106.6, 106.9, 108.8, 131.9], "iao_charge": -0.15, "iao_charge_in_the_clean_stack": -0.05}, {"atom": "Ge46", "bonds_angstrom": {"Si55": 2.388, "Si54": 2.393, "Si37": 2.47}, "bond_angles_degrees": [100.1, 100.2, 105.1], "iao_charge": -0.21, "iao_charge_in_the_clean_stack": -0.09}], "distances_across_the_defect_angstrom": {"Si40–Si35": 2.5, "Si40–Ge51": 2.59, "Si40–Si56": 2.66, "Si56–Ge51": 3.47, "Si35–Ge51": 3.54, "Si35–Si56": 3.61}, "new_bonds_angstrom": {"Si35–Si40": 2.5, "Si40–Ge51": 2.59}, "broken_bonds_angstrom": {"Si40–Ge46": 2.82}, "largest_move_of_a_host_atom_angstrom": {"within 5 Å": 1.28, "beyond": 0.28}, "localised_orbitals": [{"eV": 0.25, "spin": "both", "filling": 1.0, "share_on_the_near_atoms": 0.58, "largest_shares": {"Si56": 0.1, "Ge32": 0.1, "Ge51": 0.1, "Si25": 0.09}}, {"eV": 0.47, "spin": "both", "filling": 1.0, "share_on_the_near_atoms": 0.5, "largest_shares": {"Ge46": 0.13, "Si35": 0.06, "Si40": 0.05, "Ge32": 0.05}}], "included_correction_for_periodic_images_eV": -0.29, "near_atoms_angstrom": {"Si40": [-0.54, 0.61, -0.75], "Si56": [-1.33, -1.08, 1.15], "Ge51": [1.12, 1.37, 1.09], "Si35": [1.16, -1.08, -1.46], "Si25": [0.09, 2.4, -2.46], "Ge32": [-2.37, -0.02, -2.56], "Ge46": [-2.51, 2.51, -0.06], "Ge44": [2.58, -2.54, -0.08], "Si59": [-0.07, -2.55, 2.6], "Ge60": [2.62, 0.1, 2.62], "Si48": [-2.66, -2.66, 0.0], "Si27": [0.05, -2.67, -2.74], "Si57": [-0.06, 2.76, 2.66], "Si64": [-2.75, 0.05, 2.69], "Si42": [2.75, 2.77, 0.01], "Si28": [2.75, 0.01, -2.81], "Si49": [1.29, -3.99, 1.32], "Si55": [-4.09, 1.44, 1.37], "Si54": [-1.4, 4.12, 1.33], "Si37": [-4.01, 4.0, -1.33]}}, "change of HSE06's formation energy in a cell of twice the area, eV": 0.22, "higher_forms_without_the_electronic_search": {"HSE06": [{"eV_higher": 0.16, "net_spin_moment_mu_B": 0, "new_bonds_angstrom": {"Si35–Si40": 2.54, "Si35–Ge51": 2.65}, "broken_bonds_angstrom": {"Si28–Si35": 2.66}}], "r²SCAN": [{"eV_higher": 0.15, "net_spin_moment_mu_B": 0, "new_bonds_angstrom": {"Si35–Si40": 2.55, "Si35–Ge51": 2.67}, "broken_bonds_angstrom": {"Si28–Si35": 2.67}}, {"eV_higher": 0.76, "net_spin_moment_mu_B": 0, "new_bonds_angstrom": {"Si40–Si56": 2.58}, "broken_bonds_angstrom": {"Si56–Si64": 2.7}}]}}], "charges_tried_and_not_held": {"r²SCAN": {"+3": "a hole lay in the stack's own filled states, wholly or in part", "−3": "the charge or a change of bonds went elsewhere in the stack", "−4": "the charge or a change of bonds went elsewhere in the stack"}}, "agreement_of_the_functionals": {"formation_energies_of_one_sign": "5 of 5"}, "run_times": ["r²SCAN relaxation in our DFT code, 30 runs (288 to 289 atoms): 197 to 2,806 s each on 16 vCPUs (AMD EPYC, Intel Xeon, Intel Xeon 6975P-C).", "search of the defect's forms with the learned potential PET-MAD, 2 runs (288 atoms): 503 to 619 s each on 16 vCPUs (AMD EPYC, Intel Xeon).", "r²SCAN single point with a search for lower states in our DFT code, 6 runs (288 to 289 atoms): 242 to 2,980 s each on 32 vCPUs (AMD EPYC, Intel Xeon).", "r²SCAN rough single points on the proposed forms in our DFT code, 8 runs (288 atoms): 53 to 511 s each on 16 vCPUs (AMD EPYC, Intel Xeon, Intel Xeon 6975P-C).", "r²SCAN relaxation in our DFT code, 25 runs (288 atoms): 221 to 1,392 s each on 32 vCPUs (AMD EPYC, AMD EPYC 9755, Intel Xeon).", "relaxations with a learned potential, and not DFT, 10 runs (288 atoms): 6 to 12 s each on one shared H100.", "HSE06 relaxation in our DFT code, 8 runs (288 to 289 atoms): 563 to 2,081 s each on 32 vCPUs (AMD EPYC, Intel Xeon).", "HSE06 single point with a search for lower states in our DFT code (289 atoms): 87 s on one H200.", "HSE06 relaxation in our DFT code, 9 runs (288 to 578 atoms): 28 to 172 s each on one H100.", "HSE06 single point with a search for lower states in our DFT code, 12 runs (288 atoms): 68 to 361 s each on one H100.", "HISS single point with a search for lower states in our DFT code, 6 runs (288 to 289 atoms): 86 to 122 s each on one H100.", "TASK single point with a search for lower states in our DFT code, 6 runs (288 to 289 atoms): 222 to 639 s each on 32 vCPUs (AMD EPYC)."]}